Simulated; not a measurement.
{"title": "an adsorbed MoO₂ taking Cl from the terrace, and leaving as MoO₂Cl, on Mo(110) with 1 Cl on the cell's terrace", "sort": "a metal adatom's uptake of a ligand, and its desorption", "process": "chemical etching, by neutral molecules or atoms in a vacuum, with no ions, light or solvent", "equation": "*MoO₂ + *Cl → MoO₂Cl(g)", "notation": "A star marks an atom or group that is bound to the metal, and (g) one molecule in the gas. The adatom is written with every ligand that touches it, whether or not that also touches the terrace.", "surface": "Mo(110), with one Mo adatom as *MoO₂, and 1 further Cl on the terrace in each cell (0.9 per nm²). A learned potential relaxed 240 arrangements, and DFT 3 of the lowest that have just those ligands on the adatom, a further Cl near it and a whole terrace. The lowest that kept those ligands and the terrace in DFT is used, and another form may be lower.", "series": [{"series": "A metal's adatom takes a ligand from the terrace and desorbs (the element that it takes: Cl; the atoms of that element that it already has: 0; its other ligands, which are O atoms: 2; the atoms of that element on the cell's terrace: 1)", "what_changes": "the metal and its face", "here": "Mo on Mo(110)"}, {"series": "A metal's adatom takes a ligand from the terrace and desorbs (the metal and its face: Mo on Mo(110); the atoms of that element that it already has: 0; its other ligands, which are O atoms: 2; the atoms of that element on the cell's terrace: 1)", "what_changes": "the element that it takes", "here": "Cl"}, {"series": "A metal's adatom takes a ligand from the terrace and desorbs (the metal and its face: Mo on Mo(110); the element that it takes: Cl; its other ligands, which are O atoms: 2; the atoms of that element on the cell's terrace: 1)", "what_changes": "the atoms of that element that it already has", "here": 0}, {"series": "A metal's adatom takes a ligand from the terrace and desorbs (the metal and its face: Mo on Mo(110); the element that it takes: Cl; the atoms of that element that it already has: 0; the atoms of that element on the cell's terrace: 1)", "what_changes": "its other ligands, which are O atoms", "here": 2}, {"series": "A metal's adatom takes a ligand from the terrace and desorbs (the metal and its face: Mo on Mo(110); the element that it takes: Cl; the atoms of that element that it already has: 0; its other ligands, which are O atoms: 2)", "what_changes": "the atoms of that element on the cell's terrace", "here": 1}], "method": {"slab": "The slab was cut from the bulk crystal, with 4 atomic layers. The lowest 2 are held at the bulk's places. For this record DFT relaxed all but the 32 held atoms of the slab's 68 (Mo₆₅O₂Cl), in a periodic cell of 10.89 by 10.89 Å at 109° (1.12 nm²) that is 22.5 Å high.", "dft": "Plane-wave PAW DFT, with a cutoff of 540 eV (around which the plane waves fade out), a 3×3 mesh of k-points centred on Γ, Gaussian smearing of 0.2 eV and a dipole correction. Each gas is one molecule in a box, at the same cutoff. Structures were converged on r²SCAN+rVV10's own forces, to 0.03 eV/Å unless a doubt says otherwise, by our optimiser, in which a learned potential only chooses the next point. Each energy is then a single point with a search for lower electronic states, magnetic ones included. The values in rev-vdW-DF2 and RPBE are such single points on r²SCAN+rVV10's structures, and not those methods' own minima or saddles. RPBE has no dispersion term, so can put a state that dispersion binds, as it does a large adsorbed molecule, far too high.", "search": "Paths were searched with the potential PET-MAD (PET-MAD-S 1.6, learned from r²SCAN without spin), with D3(BJ) added. From 2 choices of reacting atoms it relaxed 94 poses with the bonds half made, tried to climb from 3 of them to saddles, and drove the bonds from 10 other starts, and found 11 paths, repeats included. The choices were of these sorts: with Cl pulled along the terrace; with Cl pulled off the terrace. 4 of the lowest paths were then tried in DFT. The record gives the lowest, preferring those without side reactions. A lower path, or another reaction altogether, may exist. Beside those counts, a second search from 20 new starts, with another learned potential, offered DFT two further paths. The path that is given came from it.", "zero_point_terms": "They are harmonic, from the vibrations of 7 atoms at and around the reacting bonds, with all the others held.", "warnings": "The optimiser's points go through the program's interface for dynamics, which can warn of a trajectory's energy whenever the search jumps to an unrelated structure. A real change of electronic state at a given structure shows against its single point, and is then listed as a doubt."}, "known_errors": ["This sort of step hasn't been checked against measurements. In a related check of 14 measured bonds of H, O, Cl and I atoms to metals, r²SCAN+rVV10 overbound by a mean 12% (28% in the four with a halogen), where RPBE erred by 5%.", "In 25 such steps whose site and path were searched again, from other seeds and harder, the barrier moved by a mean 0.09 eV (16%). It fell by 0.1 to 0.2 eV in four, and rose by 0.1 to 0.5 eV in six. ", "Energies are electronic ones, extrapolated to no smearing, with no zero-point, thermal or entropy terms and no spin–orbit coupling. They hold for this slab and coverage, and the slab's size wasn't varied for this case.", "The adatom stands for one that a step edge, an ion or earlier etching has supplied, and the cost of making it isn't included. Real metals often etch through a thicker reacted layer, or as dimers and trimers, which weren't calculated."], "doubts": ["The leaving molecule has an open shell, for which semilocal DFT without spin–orbit coupling is less sure. That bears only on the energies to the gas."], "reacting_bonds": {"mechanism_searched": "The adatom binds one more Cl, which may also stay bound to the terrace. The path ends at the adsorbed MoO₂Cl, if that has a minimum, and the desorption is then given only as an energy.", "bonds_to_form": ["Mo65–Cl68"], "bonds_free_to_break_or_stay": ["Mo57–Cl68", "Mo58–Cl68", "Mo62–Cl68"]}, "outcome": "No saddle was found. The path rose to a shallow minimum 0.76 eV above its start. So as far as it was followed, the step needs only the rise to the products apart. The rest of the way to the gas wasn't calculated. At the path's end the new ligand is on 2 terrace atoms.", "values": [{"quantity": "rise with no saddle", "definition": "The energy of the products apart less that of the surface before the step. r²SCAN+rVV10 found no saddle on the way. The other methods didn't test for one.", "eV": {"r²SCAN+rVV10": 6.48, "rev-vdW-DF2": 6.05, "RPBE": 4.17}, "agreement": "The slab's 2 methods with dispersion span 0.43 eV, or 7% of r²SCAN+rVV10's value.", "zero_point_term_to_add_eV": {"r²SCAN+rVV10": -0.02}}, {"quantity": "reaction energy", "definition": "The energy of the products apart less that of the surface before the step. It's negative where the step releases energy. The surface after was relaxed from this path's end, and may not be in its lowest form.", "eV": {"r²SCAN+rVV10": 6.48, "rev-vdW-DF2": 6.05, "RPBE": 4.17}, "agreement": "The slab's 2 methods with dispersion agree on the sign, and span 0.43 eV, or 7% of r²SCAN+rVV10's value. RPBE, without dispersion, has the same sign as r²SCAN+rVV10.", "zero_point_term_to_add_eV": {"r²SCAN+rVV10": -0.02}}, {"quantity": "reaction energy before anything leaves", "definition": "The energy of the path's end less that of the surface before the step. The path's end may not be the adsorbed product's lowest form.", "eV": {"r²SCAN+rVV10": 0.76, "rev-vdW-DF2": 0.75, "RPBE": 0.73}, "agreement": "The slab's 2 methods with dispersion agree on the sign, and span 0.01 eV, or 1% of r²SCAN+rVV10's value. RPBE, without dispersion, has the same sign as r²SCAN+rVV10.", "zero_point_term_to_add_eV": {"r²SCAN+rVV10": -0.01}}, {"quantity": "desorption energy of what leaves", "definition": "The energy of the products apart less that of the path's end. It includes the surface's relaxation afterwards, and no barrier to it was searched for. The path's end may not be the adsorbed product's lowest form.", "eV": {"r²SCAN+rVV10": 5.72, "rev-vdW-DF2": 5.3, "RPBE": 3.44}, "agreement": "The slab's 2 methods with dispersion agree on the sign, and span 0.42 eV, or 7% of r²SCAN+rVV10's value. RPBE, without dispersion, has the same sign as r²SCAN+rVV10.", "zero_point_term_to_add_eV": {"r²SCAN+rVV10": -0.01}}, {"quantity": "reaction energy to the lowest adsorbed product found", "definition": "The energy of the lowest adsorbed product of a separate search, to which no path was calculated, less that of the surface before the step. In it the adatom is on 4 terrace atoms, and has O at 2.18 Å (on 3 terrace atoms), O at 2.18 Å (on 3 terrace atoms) and Cl at 2.35 Å (on 1 terrace atom).", "eV": {"r²SCAN+rVV10": 0.53, "rev-vdW-DF2": 0.54, "RPBE": 0.41}, "agreement": "The slab's 2 methods with dispersion agree on the sign, and span 0.01 eV, or 2% of r²SCAN+rVV10's value. RPBE, without dispersion, has the same sign as r²SCAN+rVV10."}, {"quantity": "desorption energy from the lowest adsorbed product found", "definition": "The energy of the products apart less that of this adsorbed product. No barrier to it was searched for.", "eV": {"r²SCAN+rVV10": 5.95, "rev-vdW-DF2": 5.51, "RPBE": 3.75}, "agreement": "The slab's 2 methods with dispersion agree on the sign, and span 0.44 eV, or 7% of r²SCAN+rVV10's value. RPBE, without dispersion, has the same sign as r²SCAN+rVV10."}], "states": {"about": "All of these are r²SCAN+rVV10's, unless a key names another method. An atom's number is its place in the cell, and a bonded neighbour is any atom within about 1.3 times the sum of the covalent radii, which at a saddle can be a mere contact. Energies count from the surface before the step, with any arriving gas far away. Atoms' moments are Hirshfeld's. Where a molecule has no bound empty level, its LUMO is a state of its box. A d band's centre is taken from 10 eV below the Fermi level to 5 eV above. The dipole is the whole cell's, and is positive where its positive end is on top.", "in_order": [{"state": "the surface before the step", "is": "a minimum", "energy_eV": 0.0, "lengths_Å": {"Mo65–Cl68": 4.97, "Mo57–Cl68": 2.57, "Mo58–Cl68": 2.51, "Mo62–Cl68": 2.55}, "bonded_neighbours_Å": {"Mo57": "Cl68 2.57, 10 Mo at 2.64 to 3.22", "Mo58": "Cl68 2.51, 10 Mo at 2.64 to 3.16", "Mo62": "Cl68 2.55, 10 Mo at 2.57 to 3.22", "Mo65": "O66 2.17, O67 2.17, Mo52 2.40, Mo53 2.41, Mo56 2.76, Mo49 2.78", "Cl68": "Mo58 2.51, Mo62 2.55, Mo57 2.57"}, "bader_charges_e": {"Mo57": 0.11, "Mo58": 0.15, "Mo62": 0.11, "Mo65": 0.48, "Cl68": -0.66}, "work_function_eV": 4.24, "d_band_centres_from_the_fermi_level_eV": {"Mo57": -0.45, "Mo58": -0.43, "Mo62": -0.45, "Mo65": -0.19}, "dipole_e_Å": 0.36}, {"state": "the path's start", "is": "a minimum", "energy_eV": 0.0, "lengths_Å": {"Mo65–Cl68": 4.97, "Mo57–Cl68": 2.57, "Mo58–Cl68": 2.51, "Mo62–Cl68": 2.55}}, {"state": "the path's end", "is": "a minimum", "energy_eV": 0.76, "lengths_Å": {"Mo65–Cl68": 2.68, "Mo57–Cl68": 2.58, "Mo58–Cl68": 3.82, "Mo62–Cl68": 4.83}, "bonded_neighbours_Å": {"Mo57": "Cl68 2.58, 10 Mo at 2.63 to 3.20", "Mo58": "10 Mo at 2.58 to 3.12", "Mo62": "10 Mo at 2.62 to 3.20", "Mo65": "O66 2.18, O67 2.19, Mo52 2.42, Mo53 2.43, Mo49 2.71, Mo56 2.77, Cl68 2.68", "Cl68": "Mo57 2.58, Mo65 2.68, Mo53 2.78"}, "bader_charges_e": {"Mo57": 0.12, "Mo58": -0.03, "Mo62": -0.06, "Mo65": 0.65, "Cl68": -0.64}, "work_function_eV": 4.44, "dipole_e_Å": 0.24, "other_bonds_since_the_reactants": "Mo53–Cl68 formed"}, {"state": "the surface after the step", "is": "a minimum", "bonded_neighbours_Å": {"Mo57": "10 Mo at 2.65 to 3.14", "Mo58": "10 Mo at 2.65 to 3.14", "Mo62": "10 Mo at 2.65 to 3.14"}, "bader_charges_e": {"Mo57": -0.07, "Mo58": -0.07, "Mo62": -0.07}, "work_function_eV": 4.74, "dipole_e_Å": 0.08}, {"state": "the leaving gas", "is": "a molecule of MoO₂Cl", "lengths_Å": {"Mo65–Cl68": 2.26}, "bonded_neighbours_Å": {"Mo65": "O67 1.68, O66 1.68, Cl68 2.26", "Cl68": "Mo65 2.26"}, "bader_charges_e": {"Mo65": 2.11, "Cl68": -0.53}, "moments_muB": {"molecule": 1.0, "Mo65": 0.95}, "homo_lumo_gap_eV": {"r²SCAN+rVV10": 1.95}}]}, "structures": {"about": "Positions in Å of the reacting groups and the atoms that hold them, with the vacuum along +z. The minima and saddles are r²SCAN+rVV10's. The slab is periodic in its plane, so two bonded atoms may be printed a cell apart.", "the path's start": "Mo49 3.64 5.16 12.70; Mo51 5.47 0.05 12.71; Mo52 4.44 2.56 12.59; Mo53 6.45 5.13 12.57; Mo54 5.44 7.63 12.73; Mo56 7.27 2.55 12.71; Mo57 9.10 5.07 12.62; Mo58 8.10 7.76 12.59; Mo62 10.95 7.72 12.64; Mo65 5.46 3.84 14.34; O66 5.13 5.95 14.01; O67 5.77 1.72 14.00; Cl68 9.44 6.81 14.49", "the path's end": "Mo49 3.64 5.13 12.72; Mo51 5.47 0.03 12.72; Mo52 4.39 2.53 12.58; Mo53 6.46 5.19 12.57; Mo54 5.41 7.67 12.71; Mo56 7.20 2.54 12.68; Mo57 9.09 5.09 12.65; Mo58 8.18 7.72 12.53; Mo62 10.91 7.72 12.60; Mo65 5.42 3.87 14.32; O66 5.11 6.00 13.99; O67 5.74 1.72 14.00; Cl68 7.89 4.74 14.90"}, "run_times": ["search for an adatom's site with the learned potential PET-MAD and D3(BJ), 2 runs (68 atoms): 415 to 704 s each on 16 vCPUs (AMD EPYC).", "r²SCAN+rVV10 relaxation, with the learned potential PET-MAD choosing the steps, 8 runs (64 to 68 atoms): 143 to 247 s each on 16 vCPUs (AMD EPYC, Intel Xeon).", "r²SCAN+rVV10 single point, with a search for lower electronic states, 10 runs (64 to 68 atoms): 635 to 918 s each on 16 vCPUs (AMD EPYC, Intel Xeon).", "r²SCAN+rVV10 relaxations of a molecule in the DFT code, from several shapes and spins (4 atoms): 362 s on 8 vCPUs (AMD EPYC).", "search for the step's paths with the learned potential PET-MAD and D3(BJ) (68 atoms): 962 s on 16 vCPUs (Intel Xeon).", "starts for a second search with the learned potential PET-MAD and D3(BJ) (68 atoms): 459 s on 8 vCPUs (AMD EPYC).", "searches for saddles and their ends with a learned potential, and not DFT (68 atoms): 15 s on one shared H100.", "single points on a second search's paths with the learned potential PET-MAD and D3(BJ) (68 atoms): 90 s on 4 vCPUs (AMD EPYC).", "r²SCAN+rVV10 search for saddles and their ends in the DFT code, with the learned potential PET-MAD choosing the steps (68 atoms): 8,446 s on 16 vCPUs (AMD EPYC).", "r²SCAN+rVV10 relaxation of a molecule in the DFT code, with the learned potential PET-MAD choosing the steps, 2 runs (4 atoms): 83 to 93 s each on 8 vCPUs (AMD EPYC).", "r²SCAN+rVV10 single point of a molecule in the DFT code, with a search for lower electronic states, 2 runs (4 atoms): 45 to 48 s each on 8 vCPUs (AMD EPYC).", "rev-vdW-DF2 single point of a molecule in the DFT code, with a search for lower electronic states (4 atoms): 41 s on 8 vCPUs (AMD EPYC).", "RPBE single point of a molecule in the DFT code, with a search for lower electronic states (4 atoms): 23 s on 8 vCPUs (AMD EPYC).", "rev-vdW-DF2 single point, with a search for lower electronic states, 2 runs (68 atoms): 379 to 502 s each on 16 vCPUs (AMD EPYC, Intel Xeon).", "RPBE single point, with a search for lower electronic states, 2 runs (68 atoms): 382 to 399 s each on 16 vCPUs (AMD EPYC).", "rev-vdW-DF2 single points on 2 structures in the DFT code, with a search for lower electronic states (68 atoms): 491 s on 16 vCPUs (AMD EPYC).", "RPBE single points on 2 structures in the DFT code, with a search for lower electronic states (68 atoms): 752 s on 16 vCPUs (AMD EPYC).", "r²SCAN+rVV10 force constants by finite differences in the DFT code, 3 runs (64 to 68 atoms): 588 to 2,356 s each on 16 vCPUs (AMD EPYC, Intel Xeon).", "r²SCAN+rVV10 force constants by finite differences in the DFT code (4 atoms): 241 s on 8 vCPUs (AMD EPYC)."]}